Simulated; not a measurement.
{"material": "amorphous Y₀.₇Ti₀.₃O₁.₆₅ on 4H-SiC", "family": "amorphous insulators on GaN and silicon carbide", "design": {"channel": "4H-SiC", "host": "Y", "guest": "Ti", "share": 0.3, "nitrogen": 0}, "what": "one cell of amorphous Y₀.₇Ti₀.₃O₁.₆₅", "formula": "Ti11Y26O61", "method": "Quenched from the melt with the learned potential PET-MAD, which also gave the vibrations, and relaxed with its cell in r²SCAN (our DFT code). The gap with vibrations is from one snapshot, so its difference from the gap at rest is noisy. A gap is at Γ. It passes over one filled level for every 20 anions, and up to as many empty ones that are spread over fewer than ten atoms. The optical permittivity is from r²SCAN in VASP.", "check_against_measurements": {"summary": "Barriers for holes were compared with 18 photoemission values from three groups, mostly of simple oxides on GaN. A change of insulator within one group's values was 0.63 eV off, against 1.03 eV for predicting no change, but among the metal oxides alone it was hardly better than predicting no change. Barriers for electrons failed the same check (1.6 eV off, no better than no change), and oxynitrides, the interface's own dipole and the other properties are unchecked.", "properties": {"barrier for holes": {"bar": "missed, with an error in a change of 0.63 eV, where 0.5 was allowed and predicting no change gives 1.03", "least_change_taken_as_resolved": "0.65 eV"}}, "failed": {"barrier for electrons": "an error in a change of 1.63 eV, against a bar of 0.50 and 1.60 for predicting no change"}}, "caveats": ["The hybrid's gaps of these glasses can miss those of real films by about 2 eV either way. Silica's is 9.9 eV against a measured 8.9 (Afanas'ev and Stesmans, 2000), and MgO's barriers on GaN are 2.3 eV for holes and 0.1 for electrons, against a measured 1.2 and 2.8 (Supardan and colleagues, 2019)."], "caution": "Some of these results are doubtful; see the notes after them.", "quench_ps": 14.1, "partly_crystallised": false, "density_g_cm3": 4.588, "optical_permittivity_zz": 3.994, "gap_ev": {"r2scan": 4.061, "hse06": 5.265, "dielectric_dependent_pbe0": 6.037, "dielectric_dependent_pbe0_with_vibrations": 5.397}, "cations": {"Ti": {"anions_around": 5.0, "median_bond_angstrom": 1.879}, "Y": {"anions_around": 6.885, "median_bond_angstrom": 2.305}}, "largest_force_left_ev_angstrom": 0.039, "structure_from_learned_potential": {"lattice_angstrom": [[11.192, 0.0, 0.0], [0.0, 11.192, 0.0], [0.0, 0.0, 11.192]], "sites_fractional": [["O", 0.698, 0.1599, 0.3882], ["Ti", 0.9801, 0.2044, 0.5927], ["Ti", 0.5368, 0.787, 0.1263], ["O", 0.5613, 0.9939, 0.6953], ["Y", 0.7509, 0.3525, 0.7235], ["Y", 0.0513, 0.1073, 0.0686], ["O", 0.5429, 0.689, 0.7926], ["O", 0.0315, 0.0424, 0.595], ["Y", 0.5365, 0.573, 0.6073], ["O", 0.6402, 0.4232, 0.0521], ["O", 0.3067, 0.8277, 0.7007], ["O", 0.885, 0.8991, 0.4368], ["O", 0.3116, 0.0855, 0.6712], ["O", 0.8703, 0.7008, 0.62], ["Y", 0.6109, 0.334, 0.4443], ["Y", 0.6378, 0.5618, 0.9184], ["O", 0.6809, 0.1398, 0.1333], ["O", 0.7865, 0.7802, 0.8797], ["O", 0.9399, 0.0398, 0.2326], ["Ti", 0.9284, 0.8499, 0.588], ["O", 0.2025, 0.0392, 0.1865], ["Y", 0.658, 0.8303, 0.7344], ["O", 0.2054, 0.4395, 0.5566], ["O", 0.8919, 0.2517, 0.0819], ["O", 0.3512, 0.5843, 0.6939], ["O", 0.3738, 0.301, 0.7317], ["O", 0.4313, 0.687, 0.1931], ["O", 0.88, 0.6509, 0.2931], ["O", 0.1718, 0.0348, 0.9126], ["Y", 0.2058, 0.6603, 0.5614], ["O", 0.6342, 0.741, 0.5618], ["Y", 0.4078, 0.9557, 0.5562], ["O", 0.3753, 0.5355, 0.9378], ["Y", 0.0595, 0.0142, 0.396], ["O", 0.2001, 0.2014, 0.3858], ["O", 0.5464, 0.4477, 0.7752], ["O", 0.7914, 0.4028, 0.3432], ["Y", 0.1613, 0.9557, 0.7197], ["Ti", 0.896, 0.8949, 0.9004], ["O", 0.8426, 0.1834, 0.6675], ["Y", 0.1921, 0.4601, 0.0285], ["Y", 0.3647, 0.729, 0.8614], ["Ti", 0.3043, 0.1087, 0.3142], ["O", 0.4197, 0.767, 0.4494], ["Y", 0.7106, 0.0674, 0.5656], ["Y", 0.2297, 0.2152, 0.8457], ["O", 0.0064, 0.8463, 0.795], ["Y", 0.4812, 0.3142, 0.1003], ["O", 0.6956, 0.4654, 0.5714], ["O", 0.8145, 0.9356, 0.6788], ["Y", 0.8543, 0.5412, 0.4812], ["Y", 0.938, 0.6428, 0.8026], ["O", 0.8043, 0.5091, 0.8353], ["O", 0.475, 0.8512, 0.982], ["O", 0.2382, 0.8059, 0.057], ["O", 0.5478, 0.3941, 0.2672], ["Y", 0.5739, 0.0482, 0.2823], ["Ti", 0.0951, 0.7354, 0.0639], ["O", 0.9583, 0.8379, 0.0472], ["Y", 0.3456, 0.0095, 0.0467], ["O", 0.6523, 0.6765, 0.0832], ["O", 0.0727, 0.8048, 0.2646], ["Y", 0.2874, 0.814, 0.2735], ["O", 0.3291, 0.4224, 0.1592], ["Ti", 0.5787, 0.7765, 0.4128], ["O", 0.8708, 0.0512, 0.9508], ["Y", 0.8444, 0.22, 0.2776], ["Ti", 0.7709, 0.1776, 0.005], ["O", 0.0867, 0.5883, 0.6987], ["Ti", 0.1044, 0.4273, 0.6749], ["Y", 0.3095, 0.2674, 0.5463], ["Y", 0.8615, 0.8486, 0.2424], ["O", 0.1223, 0.2486, 0.6762], ["O", 0.9599, 0.1922, 0.4323], ["O", 0.2008, 0.4177, 0.8262], ["O", 0.406, 0.1725, 0.9451], ["Ti", 0.0571, 0.6441, 0.3097], ["O", 0.0946, 0.6409, 0.9373], ["O", 0.0927, 0.8263, 0.5608], ["Y", 0.5142, 0.1674, 0.7764], ["O", 0.439, 0.9209, 0.2052], ["O", 0.0394, 0.5834, 0.4563], ["O", 0.9435, 0.3933, 0.621], ["O", 0.0964, 0.5879, 0.1574], ["Ti", 0.3757, 0.4589, 0.792], ["O", 0.2627, 0.9649, 0.4048], ["O", 0.429, 0.137, 0.4312], ["O", 0.4194, 0.1504, 0.193], ["O", 0.6009, 0.6156, 0.3646], ["Y", 0.3996, 0.5235, 0.3106], ["O", 0.6829, 0.225, 0.8757], ["O", 0.6133, 0.2317, 0.6197], ["Y", 0.6963, 0.5222, 0.2139], ["O", 0.6568, 0.8498, 0.2511], ["O", 0.584, 0.9455, 0.4544], ["O", 0.2324, 0.6429, 0.3564], ["O", 0.1449, 0.2697, 0.0165], ["O", 0.441, 0.4308, 0.4902]]}, "structure_after_r2scan": {"lattice_angstrom": [[11.189, -0.115, -0.134], [-0.115, 11.174, -0.001], [-0.134, -0.001, 11.045]], "sites_fractional": [["O", 0.7003, 0.161, 0.3935], ["Ti", 0.9805, 0.2003, 0.5947], ["Ti", 0.5426, 0.7909, 0.1277], ["O", 0.5571, 0.0044, 0.7009], ["Y", 0.7605, 0.3501, 0.7259], ["Y", 0.0513, 0.0969, 0.0652], ["O", 0.5361, 0.6801, 0.8067], ["O", 0.0261, 0.0366, 0.6014], ["Y", 0.542, 0.5731, 0.6129], ["O", 0.6336, 0.4313, 0.0569], ["O", 0.309, 0.824, 0.703], ["O", 0.8772, 0.9003, 0.4401], ["O", 0.3095, 0.0855, 0.6687], ["O", 0.8738, 0.6985, 0.6136], ["Y", 0.61, 0.3333, 0.4449], ["Y", 0.652, 0.5638, 0.9207], ["O", 0.6905, 0.1284, 0.1369], ["O", 0.7866, 0.7673, 0.8767], ["O", 0.9435, 0.036, 0.2314], ["Ti", 0.9288, 0.8495, 0.5903], ["O", 0.2081, 0.0319, 0.1797], ["Y", 0.6304, 0.8398, 0.7694], ["O", 0.2068, 0.4432, 0.5471], ["O", 0.8956, 0.2466, 0.0807], ["O", 0.3515, 0.5834, 0.6962], ["O", 0.3696, 0.3033, 0.7282], ["O", 0.4404, 0.6855, 0.1942], ["O", 0.8758, 0.6527, 0.2894], ["O", 0.1744, 0.0314, 0.9082], ["Y", 0.2091, 0.6626, 0.556], ["O", 0.6203, 0.7586, 0.5869], ["Y", 0.4076, 0.9576, 0.5575], ["O", 0.37, 0.5242, 0.9459], ["Y", 0.0601, 0.0077, 0.3986], ["O", 0.1968, 0.1958, 0.3788], ["O", 0.548, 0.4435, 0.7813], ["O", 0.7874, 0.4014, 0.3414], ["Y", 0.1662, 0.9518, 0.719], ["Ti", 0.8858, 0.8962, 0.8679], ["O", 0.8471, 0.1788, 0.6769], ["Y", 0.1823, 0.4571, 0.0274], ["Y", 0.3545, 0.7198, 0.8718], ["Ti", 0.3046, 0.1084, 0.31], ["O", 0.4188, 0.7641, 0.4483], ["Y", 0.7098, 0.0652, 0.5744], ["Y", 0.2275, 0.2149, 0.8423], ["O", 0.0082, 0.8403, 0.7826], ["Y", 0.4685, 0.3275, 0.0991], ["O", 0.6989, 0.4661, 0.5765], ["O", 0.8095, 0.93, 0.7057], ["Y", 0.8539, 0.5416, 0.4785], ["Y", 0.9448, 0.6401, 0.7989], ["O", 0.816, 0.504, 0.8419], ["O", 0.4846, 0.8548, 0.9732], ["O", 0.2451, 0.806, 0.0547], ["O", 0.54, 0.4041, 0.27], ["Y", 0.5745, 0.0511, 0.2826], ["Ti", 0.095, 0.7398, 0.0562], ["O", 0.9645, 0.8372, 0.0322], ["Y", 0.3492, 0.0116, 0.0406], ["O", 0.6615, 0.686, 0.0863], ["O", 0.0716, 0.807, 0.2606], ["Y", 0.289, 0.816, 0.2679], ["O", 0.3154, 0.424, 0.1674], ["Ti", 0.58, 0.7806, 0.4262], ["O", 0.8691, 0.0429, 0.9484], ["Y", 0.8446, 0.2186, 0.2778], ["Ti", 0.7747, 0.168, 0.0048], ["O", 0.0905, 0.5895, 0.691], ["Ti", 0.1071, 0.4287, 0.6672], ["Y", 0.3064, 0.2701, 0.5404], ["Y", 0.8591, 0.8476, 0.232], ["O", 0.1281, 0.2492, 0.6643], ["O", 0.9605, 0.1868, 0.4337], ["O", 0.1963, 0.416, 0.8226], ["O", 0.4038, 0.1805, 0.9434], ["Ti", 0.0527, 0.6453, 0.3029], ["O", 0.1102, 0.6445, 0.9273], ["O", 0.0897, 0.8277, 0.5503], ["Y", 0.5145, 0.1803, 0.7774], ["O", 0.4414, 0.9213, 0.1994], ["O", 0.0395, 0.5797, 0.4492], ["O", 0.9447, 0.3904, 0.6199], ["O", 0.0818, 0.5888, 0.147], ["Ti", 0.3778, 0.4578, 0.7938], ["O", 0.2653, 0.9637, 0.4029], ["O", 0.4293, 0.1431, 0.4307], ["O", 0.4212, 0.1541, 0.19], ["O", 0.6158, 0.6223, 0.3863], ["Y", 0.3924, 0.5264, 0.3162], ["O", 0.6862, 0.2272, 0.8791], ["O", 0.6195, 0.2328, 0.6212], ["Y", 0.6913, 0.5297, 0.22], ["O", 0.6571, 0.8555, 0.2551], ["O", 0.5806, 0.9505, 0.4569], ["O", 0.2295, 0.6452, 0.3488], ["O", 0.1424, 0.2636, 0.013], ["O", 0.4429, 0.4322, 0.4941]]}, "notes_on_the_results": {"known_limit": "Against 12 measured cases on GaN and SiC, ten of this method's conduction edges were within about 0.8 eV, as often high as low. MgO's was about 3 eV too low, and that of an oxide of Al and Ti 1.5 eV too high. So a change in the barrier for electrons between insulators was no better than predicting none. "}, "run_times": ["r²SCAN and HSE06 on the channel's crystal in our DFT code (8 atoms): 8 s on 16 vCPUs (Intel Xeon).", "melt, quench and vibrations of the glass with PET-MAD, 6 runs (98 atoms): 1,587 to 1,662 s each on 4 vCPUs (AMD EPYC).", "r²SCAN relaxation of the glass in our DFT code, 6 runs (98 atoms): 84 to 285 s each on 16 vCPUs (AMD EPYC).", "levels of the glass in our DFT code, once with HSE06 and twice with dielectric-dependent PBE0, 6 runs (98 atoms): 215 to 351 s each on 16 vCPUs (AMD EPYC).", "melt and quench of the insulator on the channel with PET-MAD, 10 runs (278 atoms): 615 to 1,446 s each on 16 vCPUs (AMD EPYC, Intel Xeon).", "r²SCAN relaxation of the stack in our DFT code, 10 runs (374 atoms): 202 to 395 s each on 16 vCPUs (AMD EPYC)."]}